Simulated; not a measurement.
{"formula": "C30H22Cl2CuN2O12", "space_group": "P-1", "property": "magnetic ground state among collinear orders", "method": {"name": "r²SCAN+rVV10", "program": "dft", "known_error": "On insulators without a U in our tests, it told rightly whether a magnet has a net moment or is an antiferromagnet in 124 of 135, missed measured ordered moments by 0.4 μB on average, and gave an order to 9 of 22 that really have none. Its competing phases and elements may have used any of our builds. Put on one zero, their energies agreed within 0.13 meV per atom in nine of ten, but about one magnetic run in fifty ended in another state."}, "notes": ["The moments are spins alone, and a site's is that within a sphere whose radius is about 0.4 of its atom's shortest bond.", "A label such as O2 counts that element's sites, in the structure's order.", "Without a U, the gap in r²SCAN+rVV10 of a compound with moments on an open d shell can be several times too narrow."], "caution": "Some of these results are doubtful; see the notes after them.", "values": {"magnetic_order": "ferromagnetic", "kind_of_order_is_decided_in_this_method": false, "net_moment_μB_per_formula_unit": 1.0, "magnetisation_T": 0.017, "site_moments_μB": {"Cu": 0.67, "O2": 0.06}}, "structure": {"cell": {"a": 5.407, "b": 11.323, "c": 11.721, "alpha": 103.43, "beta": 101.2, "gamma": 96.87}, "sites": [["N", "2i", 0.2514, 0.1554, 0.0728], ["H", "2i", 0.0804, 0.2308, 0.7001], ["H", "2i", 0.1053, 0.6232, 0.563], ["H", "2i", 0.2096, 0.5725, 0.2109], ["H", "2i", 0.1696, 0.2145, 0.0287], ["H", "2i", 0.1965, 0.4962, 0.9432], ["H", "2i", 0.2524, 0.5109, 0.4035], ["H", "2i", 0.2892, 0.9118, 0.4432], ["H", "2i", 0.2947, 0.9727, 0.663], ["H", "2i", 0.4254, 0.149, 0.0515], ["H", "2i", 0.4336, 0.3263, 0.6264], ["H", "2i", 0.4491, 0.3701, 0.0881], ["Cu", "1a", 0, 0, 0], ["C", "2i", 0.0531, 0.5139, 0.2267], ["C", "2i", 0.0607, 0.1461, 0.359], ["C", "2i", 0.0765, 0.4793, 0.3342], ["C", "2i", 0.0692, 0.1159, 0.2341], ["C", "2i", 0.0735, 0.2089, 0.6043], ["C", "2i", 0.1243, 0.596, 0.6465], ["C", "2i", 0.1351, 0.8729, 0.4774], ["C", "2i", 0.14, 0.9062, 0.5987], ["C", "2i", 0.1746, 0.5255, 0.8608], ["C", "2i", 0.2611, 0.2323, 0.441], ["C", "2i", 0.2627, 0.1881, 0.1996], ["C", "2i", 0.2729, 0.262, 0.5642], ["C", "2i", 0.351, 0.64, 0.7362], ["C", "2i", 0.3753, 0.6022, 0.8429], ["C", "2i", 0.4434, 0.2772, 0.2845], ["O", "2i", 0.0475, 0.728, 0.093], ["O", "2i", 0.0883, 0.9705, 0.8435], ["O", "2i", 0.3279, 0.8743, 0.0428], ["O", "2i", 0.3427, 0.8817, 0.2477], ["O", "2i", 0.4483, 0.2939, 0.4029], ["O", "2i", 0.4912, 0.7196, 0.1267], ["Cl", "2i", 0.3043, 0.8002, 0.129]], "relaxed_in": "r²SCAN+rVV10", "starting_structure": "a measured one from the Crystallography Open Database"}, "ground_state": {"method": "r²SCAN+rVV10", "program": "dft", "energy_above_hull_meV_per_atom": 462}, "notes_on_the_results": {"notes": ["The lowest orders that were compared lie within 1 meV per magnetic atom of each other, so in this method the crystal would order only below about 10 K, if at all, unless other pairs of spins couple more strongly.", "The magnetic order is undecided, since the lowest states are too close to rank with confidence. One of them has opposed spins and no net moment, and the values are for another.", "This is the lowest state found from nine collinear starts. With the full k-points, and relaxed only where that promised a gain, the best other state, in which the share of Cu–Cu pairs that are opposed is all at 5.41 Å, all at 11.32 Å and all at 11.72 Å, lies within 0.1 meV per Cu of it."]}}